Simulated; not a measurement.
{"formula": "ErCl3", "space_group": "C2/m", "property": "dielectric response", "method": {"name": "r²SCAN perturbation theory for the field, and r²SCAN+rVV10 finite displacements for the vibrations, at 0 K", "program": "our DFT code", "known_error": "In our tests against measurements, in r²SCAN, electronic permittivities of main-group and closed-shell compounds were typically 4% too high (65 crystals), and static ones under 20 were 4% off (85, mostly measured at room temperature), but no tested crystal had 4f in the core without being an oxide."}, "notes": ["The indices and the reflectance, at normal incidence, hold well below the gap and above the vibrations, and the polarisability is by Clausius and Mossotti's relation. A single permittivity is a mean over directions, and the single index and the reflectance follow from the mean electronic permittivity. The principal indices are listed lowest first, and the birefringence is their spread.", "Tensors have x along a and y in the plane of a and b, and a Born tensor is that of the atom at its site's listed position, with a row for each direction of the field. An element's sites are numbered in the structure's order.", "The listed frequencies are harmonic, at Γ and transverse, with each degenerate set given once. Stability away from Γ wasn't calculated.", "The remaining notes are on the crystal's structure and ground state.", "A real form can lie above another if it is made at high pressure or temperature. DFT can also misrank two forms, as r²SCAN puts rutile above anatase, and hcp Co above bcc.", "Er is calculated as trivalent, with its 4f electrons held in the core, so their moment and levels are left out. Its PAW file is pslibrary's, regenerated with an added f projector that was set by agreement with VASP.", "The gap in r²SCAN+rVV10 is usually too narrow, but the 4f levels that are left out, above all Pr's and Tb's, can really lie inside a wide gap, and make the real one narrower still."], "values": {"static_permittivity": 5.38, "electronic_permittivity": 2.85, "ionic_permittivity": 2.53, "refractive_index": 1.69, "principal_refractive_indices": [1.635, 1.714, 1.717], "birefringence": 0.082, "reflectance_below_the_gap": 0.066, "electronic_polarisability_Å3_per_formula_unit": 10.6, "static_permittivity_tensor": [[6.15, 0, -0.01], [0, 6.19, 0], [-0.01, 0, 3.8]], "electronic_permittivity_tensor": [[2.94, 0, -0.01], [0, 2.95, 0], [-0.01, 0, 2.67]], "born_charges_e": [{"site": "Er", "mean": 3.38, "tensor": [[3.76, 0, -0.02], [0, 3.78, 0], [-0.02, 0, 2.61]]}, {"site": "Cl1", "mean": -1.12, "tensor": [[-0.67, 0, -0.27], [0, -1.84, 0], [-0.25, 0, -0.85]]}, {"site": "Cl2", "mean": -1.13, "tensor": [[-1.54, -0.5, 0.14], [-0.49, -0.97, -0.24], [0.14, -0.24, -0.88]]}], "infrared_active_frequencies_cm-1": [68, 105, 109, 208, 208, 226, 226, 249, 272], "permittivity_that_each_adds": [0.13, 0.37, 0.39, 0.59, 0.63, 0.1, 0.07, 0.24, 0.0], "other_optical_frequencies_cm-1": [46, 68, 73, 99, 114, 114, 214, 218, 219, 258, 260, 264], "highest_polar_longitudinal_frequency_cm-1": 281}, "structure": {"cell": {"a": 6.743, "b": 11.64, "c": 6.32, "beta": 110.66}, "sites": [["Er", "4g", 0, 0.1663, 0], ["Cl", "4i", 0.2205, 0, 0.2508], ["Cl", "8j", 0.2414, 0.1779, 0.7561]], "relaxed_in": "r²SCAN+rVV10", "starting_structure": "a measured one from the Crystallography Open Database"}, "ground_state": {"method": "r²SCAN+rVV10", "program": "our DFT code", "energy_above_hull_meV_per_atom": 12, "magnetic_order_without_4f_moments": "none"}, "notes_on_the_results": {"notes": ["Light that passes straight through the layers has indices of 1.713 and 1.717, which differ by 0.003.", "For a field straight across the layers the static permittivity is 3.80. Of the 2.53 that the ions add to the mean permittivity, 0.63 comes from the vibration at 208 cm⁻¹ (kinetic energy 82% Cl and 18% Er), 0.59 from that at 208 cm⁻¹ (85% Cl and 15% Er) and 0.39 from that at 109 cm⁻¹ (84% Cl and 16% Er). The lowest vibration that adds 0.1 or more is at 68 cm⁻¹ (93% Cl), and adds 0.13. The polar vibrations' mean frequency, weighted by what each adds and taken over inverse squares, is 139 cm⁻¹.", "The lowest optical vibration's kinetic energy is 84% Er and 16% Cl, and the highest one's 100% Cl.", "The structure's symmetry forbids piezoelectricity.", "The remaining notes are on the crystal's structure and ground state.", "The crystal lies 12 meV per atom above another structure of this formula, one built by analogy with a form of DyCl₃, in space group Cmcm."]}, "run_times": {"this_property": ["Our DFT code, r²SCAN+rVV10 finite-difference Γ-point phonons with their ground state (8 atoms, 36 k-points): 3.6 min on 16 vCPUs (AMD EPYC).", "Our DFT code, r²SCAN DFPT permittivity and Born charges with their ground state (8 atoms, 36 k-points, 48-point k-mesh for the field's response in a reduced basis, 192-point k-mesh for the sum of the electric susceptibility): 60 s on 16 vCPUs (AMD EPYC).", "Together these used 74 vCPU-minutes."]}}